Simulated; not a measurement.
{"formula": "ZrCoIrAl", "space_group": "F-43m", "property": "Mössbauer parameters", "of": {"nucleus": "193Ir"}, "method": {"name": "r²SCAN", "program": "dft", "known_error": "These runs use the DFT code's usual PAW data, as the ground state did."}, "notes": ["The hyperfine field rests on the calculated magnetic order, leaves out its orbital and dipolar parts, which can be as large, and isn't given as a value. It has hardly been tested at this nucleus, and may be several times off.", "Spin–orbit coupling is left out, which can move the gradients at and beside Ir. In our tests it moved some heavy elements' by next to nothing, and Bi's in Bi₂Se₃ by over half.", "The gradients are those of the magnetic state, whose order, uneven filling of the orbitals or slight distortion can give a site a gradient or an asymmetry that the structure's symmetry forbids.", "The remaining notes are on the crystal's structure and ground state.", "r²SCAN can give a metal moments that are too large, or that the real one lacks, and can choose the wrong order."], "values": {"sites": {"Ir": {"isomer_shift_mm_per_s": 1.14, "quadrupole_splitting_mm_per_s": -0.13, "Vzz_1e21_V_per_m2": -0.86, "asymmetry": 0, "Vzz_axis": "along ⟨100⟩", "contact_hyperfine_field_T": null}}}, "structure": {"cell": {"a": 6.231}, "sites": [["Zr", "4a", 0, 0, 0], ["Co", "4c", 0.25, 0.25, 0.25], ["Ir", "4d", 0.75, 0.75, 0.75], ["Al", "4b", 0.5, 0.5, 0.5]], "relaxed_in": "r²SCAN", "starting_structure": "a calculated one from the Open Quantum Materials Database"}, "ground_state": {"method": "r²SCAN", "program": "dft", "energy_above_hull_meV_per_atom": 0, "magnetic_order": "antiferromagnetic"}, "notes_on_the_results": {"notes": ["The parameters are for atoms at rest. Velocities are for the γ ray of 73 keV. The splitting has the sign of eQVzz, for the ground level's tabulated quadrupole moment Q of +751 mb (Stone, IAEA, INDC(NDS)-0833, 2021).", "At Ir, a coarser mesh of k-points changes the quadrupole splitting by 0.02 mm/s.", "At Ir the calculation gives a contact hyperfine field of size 26.6 T.", "By Löwdin's projections in the DFT code, Ir's d orbitals hold 8.06 electrons, and dxy + dx²−y² − (dxz + dyz)/2 − dz² is −0.01, with z along the axis of Vzz. These counts move charge from anions to cations, so they compare only between sites with like neighbours, and to about 0.03 electron. A positive imbalance makes Vzz more positive, but uneven p orbitals, which aren't counted, often outweigh it.", "The isomer shift is against Ir metal, from the density at the nucleus by a straight line that is fitted to the measured shifts of 7 sites. So few sites make the known error itself unsure, and five of them are complex ions, which we calculated in salts of our own choice.", "The structure's symmetry would allow no gradient at Ir, but the magnetic order, or a distortion too slight to be shown, breaks that symmetry."]}, "run_times": {"this_property": ["r²SCAN single point with electric field gradients (8 atoms, 3,042 k-points, spin-polarised): 4.7 min on 4 vCPUs (Intel Xeon).", "r²SCAN single point with electric field gradients on a coarser k-mesh as a check (8 atoms, 1,400 k-points, spin-polarised): 88 s on 4 vCPUs (Intel Xeon).", "r²SCAN single point (8 atoms, 720 k-points, spin-polarised): 54 s on 4 vCPUs (AMD EPYC).", "Together these used 28 vCPU-minutes."]}}